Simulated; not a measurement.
{"formula": "LiTl2IrCl6", "space_group": "P-3m1", "property": "Bader charges", "method": {"name": "r²SCAN+rVV10, with Bader's analysis of the density", "program": "our DFT code", "known_error": "In our tests on over 100 crystals, our DFT code's and VASP's mean charges of an element differed by 0.01 e in the median, and by about 0.3 e at most, in perchlorates, where our DFT code's match a calculation with all the electrons."}, "notes": ["A Bader charge is not an oxidation state: in a salt it's usually smaller, and in an alloy it also counts how the atoms share the space.", "Our own script averages the atoms' charges, and gives any maximum of the density on a bond between two like atoms of a non-metal or metalloid to those atoms.", "The values leave out spin–orbit coupling.", "The remaining notes are on the crystal's structure and ground state.", "In our tests on compounds of Rh, Ir, Pd, Pt or Au with oxygen or a halogen, the gap in r²SCAN+rVV10 was typically 30 to 50% narrower than HSE06's, which may itself be too wide.", "With spin–orbit coupling a gap in r²SCAN+rVV10 is usually too narrow, so it needn't be nearer the real one than the gap without."], "structure": {"cell": {"a": 6.827, "c": 5.9}, "sites": [["Li", "1a", 0, 0, 0], ["Tl", "2d", "1/3", "2/3", 0.2882], ["Ir", "1b", 0, 0, 0.5], ["Cl", "6i", 0.1627, 0.8373, 0.7301]], "relaxed_in": "r²SCAN+rVV10", "starting_structure": "a calculated one, made by putting other elements into a structure from the Materials Project or the Crystallography Open Database and relaxing it with the learned potential PET-OMat"}, "values": {"mean_charges_e": {"Li": 0.91, "Tl": 0.79, "Ir": 1.0, "Cl": -0.58}, "mean_basin_volumes_Å3": {"Li": 3.4, "Tl": 30.6, "Ir": 14.5, "Cl": 26.5}}, "ground_state": {"method": "r²SCAN+rVV10", "program": "our DFT code", "energy_above_hull_meV_per_atom": 0, "magnetic_order": "none"}, "run_times": {"this_property": ["Our DFT code, r²SCAN+rVV10 single point with Bader charges (10 atoms, 180 k-points): 29 s on 4 vCPUs (Intel Xeon)."]}}